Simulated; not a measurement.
{"formula": "Ge", "space_group": "Fd-3m", "property": "point defect", "of": {"defect": "Hf on Ge's site"}, "method": {"name": "DD-RSH-CAM supercell at one k-point, with the atoms relaxed from where r²SCAN left them after a search in PBEsol, and corrected for its size, with r²SCAN's changes of energy in a larger supercell of 128 atoms", "program": "VASP 6.6.1, with our DFT code for the band gap and the permittivities, and pydefect 0.10.1 for the correction", "known_error": "Only four levels of V to Ni in semiconductors were checked, which were 0.5 eV from measured ones on average and up to 1.2; those tests had no larger supercell, no relaxation in the hybrid and no 4d or 5d guest. This method failed a later check on impurities in Ge, which was that check's only host with a gap under 1 eV. It missed 3 of 7 measured levels, and we allowed at most a fifth. With each missed one put at a band edge, it was off by 30% of the gap on average, and a guess of mid-gap by 38%. That leaves out 23 more, which it hadn't settled or hadn't been run for."}, "notes": ["Spin–orbit coupling is left out, though it is strong in the 5d shell of Hf, so any level or spin that involves that shell is less sure."], "caution": "Some of these results are doubtful; see the notes after them.", "structure": {"origin_choice": 2, "cell": {"a": 5.673}, "sites": [["Ge", "8a", 0.125, 0.125, 0.125]], "relaxed_in": "r²SCAN", "starting_structure": "a measured one from the Crystallography Open Database"}, "values": {"host_band_gap_eV": 0.69, "stable_charges": [0], "further_charges_may_be_stable": true, "transition_levels": []}, "ground_state": {"method": "r²SCAN", "program": "our DFT code", "energy_above_hull_meV_per_atom": 0, "magnetic_order": "none"}, "notes_on_the_results": {"notes": ["Charges from +2 to −4 were calculated, in a supercell of 54 atoms whose images lie 12.0 Å apart. There, at one mean-value k-point, away from Γ, VASP relaxed 29 defect structures with PBEsol, and then, with r²SCAN, the best at each charge that the defect held. A relaxation stops, often at its first step in the second functional, once it is predicted to gain under 4 meV more in the first or 8 meV in the second, and that gain is counted. One that runs out of steps may have up to 50 meV left. The size correction (after Kumagai and Oba) uses a static permittivity of 17.5. Across a direct gap of only 0.37 eV that permittivity may be too large, and so the correction too small.", "VASP then relaxed the perfect cell and six of the defect's structures in DD-RSH-CAM, on the same lattice. The perfect cell's atoms hardly moved. The valence-band top is the perfect cell's highest level, moved by r²SCAN's step from its k-point to the true top, and the gap of 0.7 eV is DD-RSH-CAM's by our DFT code. DD-RSH-CAM's share of exact exchange falls from 100% at short range to 6% at long range, which is the inverse of the crystal's electronic permittivity, and is half way between at 0.4 Å.", "With r²SCAN, VASP also relaxed the states that are stable or nearly so in a larger supercell, of 128 atoms whose images lie 16.0 Å apart, and corrected them likewise. That changed their energies by +0.21 eV at 0, +0.22 eV at −1 and +0.16 eV at −2. DD-RSH-CAM wasn't run in that cell, and its energies at those charges are given the same changes.", "The defect is neutral at every Fermi level, with no level found in the gap. No positive state was found to be stable in the gap (though the crossing (+2/0) lies only 0.06 eV inside the valence band). No negative state was found to be stable in the gap (though the crossing (0/−1) lies only 0.10 eV inside the conduction band).", "Counting from the valence-band top, the study from r²SCAN's energies, in HSE06's gap of 0.8 eV, has (0/−1) at 0.71 eV. That puts (0/−1) 0.05 eV below HSE06's conduction-band bottom.", "At a charge of 0, it has 9 Ge at 2.63 to 3.10 Å, where Ge had 4 Ge at 2.46 Å (of which 1 Ge is now 4.02 Å away), and lies 2.1 Å off the site.", "At a charge of +2 it can rearrange, but the best such structure that was found misses being stable by 0.11 eV where it comes nearest: it has 4 Ge at 2.61 to 2.76 Å, where Ge had 4 Ge at 2.46 Å, and lies 0.7 Å off the site.", "The defect's own relaxation in DD-RSH-CAM gained 0.01 eV at +2, 0.01 eV at 0, 0.01 eV at −1, 0.01 eV at −2, 0.03 eV at −3 and 0.01 eV at −4.", "At a charge of −4 at least one starting structure didn't settle, or rearranged the whole cell, and is left out. Where Hf has a partly filled d or f shell, its levels are less sure, since its starting structures and spins come from semilocal functionals, and a hybrid too can misplace such a shell.", "At a charge of 0 it has moved so far that it is really an interstitial beside a vacancy. Only the nearest neighbours are listed, so longer bonds may be left out.", "The functionals r²SCAN, HSE06 and DD-RSH-CAM disagree on whether this defect can turn negative (an acceptor level): in r²SCAN it is stable at a charge of 0 and −1; in HSE06 and DD-RSH-CAM at 0. A level counts here however deep it is, and needn't dope the crystal. Further charges may be stable in each. No level has a value in two of them. These results aren't independent: each hybrid starts from r²SCAN's structures and spins and tries no other charge, and r²SCAN takes HSE06's band edges.", "Across a series of dopants on Ge's site in this crystal, r²SCAN, HSE06 and DD-RSH-CAM mostly agree on the trend of the levels that all three give as values. Among 17 dopants, 51 pairs of those levels have the same charges and lie at least 5% of the gap apart in some functional, and all three put 48 of these pairs in the same order. That leaves out any level that one of them doesn't settle, on which they may agree less. On whether a dopant can turn positive, negative, both or neither anywhere in the gap, they agree for 21 of the 24 whose stable charges all three give.", "The remaining notes are on the crystal's structure and ground state.", "In r²SCAN, a gap as narrow as this crystal's is often half the real one, or less."]}, "run_times": {"this_property": ["Our DFT code, r²SCAN DFPT permittivity and Born charges with their ground state (2 atoms, 9×9×9 k-mesh, further k-points of its own for the field's response): 17 s on 4 vCPUs (Intel Xeon).", "Our DFT code, RPA@r²SCAN dielectric matrix at one q-point with its ground state (2 atoms, 2×2×2 k-mesh, 410 empty bands, 150 eV screening cutoff): 4 s on 4 vCPUs (Intel Xeon).", "Our DFT code, DD-RSH-CAM single point (2 atoms, 7×7×7 k-mesh): 5 s on 16 vCPUs (AMD EPYC).", "Our DFT code, DD-RSH-CAM's screened stand-in single point with band energies (2 atoms, 7×7×7 k-mesh, bands at 3 k-points): 13 s on 16 vCPUs (AMD EPYC).", "Our DFT code, r²SCAN single point (2 atoms, 6×6×6 k-mesh): 4 s on 4 vCPUs (Intel Xeon).", "Our DFT code, HSE06 single point with band energies (2 atoms, 7×7×7 k-mesh, bands at 3 k-points): 10 s on 16 vCPUs (AMD EPYC).", "Our DFT code, r²SCAN single point with band energies (2 atoms, 7×7×7 k-mesh, bands at 4 k-points): 5 s on 4 vCPUs (Intel Xeon).", "Our DFT code, r²SCAN DFPT Γ-point phonons, permittivity and Born charges with their ground state (2 atoms, 9×9×9 k-mesh, further k-points of its own for the field's response): 20 s on 4 vCPUs (Intel Xeon).", "pydefect, finite-size charge corrections, 37 runs: 1 to 2 s each on 4 vCPUs (AMD EPYC), summing to 70 s.", "Its runs, timed or not, include those on the perfect crystal, and the semilocal search for the defect's structures."]}}